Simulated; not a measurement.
{"formula": "Ag2OF2", "space_group": "C2/m", "property": "electric field gradients and quadrupole couplings", "method": {"name": "r²SCAN", "program": "dft", "known_error": "In our tests on 74 crystals, none a known magnet or with a U, 83 quadrupole couplings lay typically 10% from the measured ones, but small ones can be far off, and in four salts with nearly degenerate d orbitals Fe's Mössbauer splittings were mostly 1.6 to 3 times too large."}, "notes": ["The gradients are for atoms at rest. Vzz is the tensor's principal value of largest size. A coupling is the size of eQVzz/h, for the isotope's tabulated quadrupole moment Q (Stone, IAEA, INDC(NDS)-0833, 2021). A site's number counts its element's sites in the structure's order.", "The gradients are those of the magnetic state, whose order, uneven filling of the orbitals or slight distortion can give a site a gradient or an asymmetry that the structure's symmetry forbids. Where it makes a site's atoms differ, the largest is given. An NQR line leaves out the hyperfine field of that order, which would split it.", "The remaining notes are on the crystal's structure and ground state.", "Where the moments lie on non-metals, the gap in r²SCAN can be far narrower than a hybrid functional's.", "r²SCAN can choose the wrong magnetic order, or give one to a crystal that really has none."], "caution": "Some of these results are doubtful; see the notes after them.", "structure": {"cell": {"a": 14.534, "b": 3.359, "c": 6.675, "beta": 107.65}, "sites": [["Ag", "4i", 0.1457, 0, 0.3418], ["Ag", "4i", 0.1722, 0, 0.864], ["O", "4i", 0.0021, 0, 0.5951], ["F", "4i", 0.3143, 0, 0.3796], ["F", "4i", 0.3621, 0, 0.9173]], "relaxed_in": "r²SCAN", "starting_structure": "a calculated one from the Alexandria database"}, "values": {"sites": {"Ag1": {"Vzz_1e21_V_per_m2": 5.69, "asymmetry": 0.18}, "Ag2": {"Vzz_1e21_V_per_m2": 10.6, "asymmetry": 0.05}, "O": {"Vzz_1e21_V_per_m2": 17.7, "asymmetry": 0.26, "Vzz_axis": "along c (towards a neighbouring O)", "isotope": "17O", "quadrupole_coupling_size_MHz": 10.9, "highest_NQR_line_MHz": 3.24}, "F1": {"Vzz_1e21_V_per_m2": -2.78, "asymmetry": 0.81}, "F2": {"Vzz_1e21_V_per_m2": -5.78, "asymmetry": 0.06}}}, "ground_state": {"method": "r²SCAN", "program": "dft", "energy_above_hull_meV_per_atom": 63, "magnetic_order": "antiferromagnetic"}, "notes_on_the_results": {"notes": ["By Löwdin's projections, O's p orbital along the axis of Vzz holds 1.14 electrons, and the two across it 1.57 each on average. These counts move charge from anions to cations, so they compare only between sites with like neighbours, and to about 0.03 electron. In our tests such counts followed large changes of a gradient, but not always those of about 10%.", "Where the asymmetry is near 1, Vzz's sign and axis say little.", "The remaining notes are on the crystal's structure and ground state.", "The crystal's relaxation began in space group P-1 with 10 atoms in the primitive cell, and ended within 0.03 Å of the higher symmetry of space group C2/m."]}, "run_times": {"this_property": ["r²SCAN single point with electric field gradients (20 atoms, 150 k-points, spin-polarised): 55 s on 16 vCPUs (AMD EPYC).", "r²SCAN single point (20 atoms, 150 k-points, spin-polarised): 69 s on 16 vCPUs (AMD EPYC).", "Together these used 33 vCPU-minutes."]}}